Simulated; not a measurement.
{"formula": "Ca3Ag8Ga3", "space_group": "Immm", "property": "plasma frequency and Fermi velocity", "method": {"name": "r²SCAN", "program": "The DFT code and BoltzTraP2 26.3.1", "known_error": "In our tests on 28 metals, its plasma frequencies missed the measured ones by 13% in the median and were mostly too high, most of all in the magnets Fe and FeSn, at 1.7 and 2.6 times the measured."}, "notes": ["BoltzTraP2 interpolated the bands from 2236 irreducible k-points. The sums over the Fermi surface are at 300 K, without spin–orbit coupling. The plasma frequency is Drude's, unscreened. All electrons are taken to have one mean free path λ, which isn't calculated. Correlations that make electrons heavier are left out."], "values": {"plasma_frequency_eV": 4.65, "rms_fermi_velocity_1e5_m_per_s": 6.15, "resistivity_times_mean_free_path_1e-16_ohm_m2": 15.4, "lowest_plasma_frequency_eV": 3.95, "highest_plasma_frequency_eV": 5.21, "resistivity_times_mean_free_path_along_best_axis_1e-16_ohm_m2": 12.3, "resistivity_times_mean_free_path_along_worst_axis_1e-16_ohm_m2": 19.7}, "structure": {"cell": {"a": 4.535, "b": 9.759, "c": 13.183}, "sites": [["Ca", "2a", 0, 0, 0], ["Ca", "4i", 0, 0, 0.3035], ["Ag", "8l", 0, 0.2893, 0.1239], ["Ag", "8l", 0, 0.3595, 0.3323], ["Ga", "2d", 0.5, 0, 0.5], ["Ga", "4h", 0, 0.2065, 0.5]], "relaxed_in": "r²SCAN", "starting_structure": "a calculated one from the Alexandria database"}, "ground_state": {"method": "r²SCAN", "program": "dft", "energy_above_hull_meV_per_atom": 85, "magnetic_order": "none"}, "notes_on_the_results": {"notes": ["The plasma frequency is 5.21 eV along a, 4.70 along b and 3.95 along c, with a root mean square of 4.65. On their own k-mesh, these sums have 0.46 states per eV and atom at the Fermi level.", "The resistivity times λ is 12.3 × 10⁻¹⁶ Ω m² along a, 15.9 along b and 19.7 along c, with a harmonic mean of 15.4."]}, "run_times": {"this_property": ["r²SCAN single point with band energies, 11 runs (14 atoms, 160 k-points): from 14 s (bands at 54 k-points) to 87 s (bands at 320 k-points) on 16 vCPUs, summing to 6.9 min.", "BoltzTraP2, band interpolation and Boltzmann transport, 5 runs (14 atoms, 8 bands): from 7 s (54 irreducible k-points) to 42 s (2,236 irreducible k-points) on 4 vCPUs (AMD EPYC), summing to 75 s.", "Together these used 1.9 vCPU-hours."]}}